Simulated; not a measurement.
{"formula": "Mg2ZrRh3", "space_group": "P-3m1", "property": "electric field gradients and quadrupole couplings", "method": {"name": "r²SCAN", "program": "dft", "known_error": "In our tests on 74 crystals, 83 quadrupole couplings of various elements lay typically 10% from the measured ones, and within 25% four times in five, though small ones can be far off."}, "notes": ["The gradients are for atoms at rest. Vzz is the tensor's principal value of largest size. A coupling is the size of eQVzz/h, for the isotope's tabulated quadrupole moment Q (Stone, IAEA, INDC(NDS)-0833, 2021). A site's number counts its element's sites in the structure's order."], "caution": "Some of these results are doubtful; see the notes after them.", "values": {"sites": {"Mg": {"Vzz_1e21_V_per_m2": -0.12, "asymmetry": 0.0, "Vzz_axis": "along c (towards a neighbouring Rh)", "isotope": "25Mg", "quadrupole_coupling_size_MHz": 0.564, "highest_NQR_line_MHz": 0.169}, "Zr": {"Vzz_1e21_V_per_m2": 2.94, "asymmetry": 0.0, "isotope": "91Zr", "quadrupole_coupling_size_MHz": 12.5, "highest_NQR_line_MHz": 3.75}, "Rh1": {"Vzz_1e21_V_per_m2": 10.2, "asymmetry": 0.0}, "Rh2": {"Vzz_1e21_V_per_m2": -2.95, "asymmetry": 0.0}}}, "structure": {"cell": {"a": 4.47, "c": 5.429}, "sites": [["Mg", "2d", "1/3", "2/3", 0.3436], ["Zr", "1a", 0, 0, 0], ["Rh", "1b", 0, 0, 0.5], ["Rh", "2d", "1/3", "2/3", 0.8345]], "relaxed_in": "r²SCAN", "starting_structure": "a guess, made by putting other elements into another crystal's structure, and relaxing or resizing it with learned potentials"}, "ground_state": {"method": "r²SCAN", "program": "dft", "energy_above_hull_meV_per_atom": 0, "magnetic_order": "none"}, "notes_on_the_results": {"notes": ["At Zr, Rh1 and Rh2, a coarser mesh of k-points may change the gradient by up to a quarter, or by 0.04 × 10²¹ V/m² where it is small."]}, "run_times": {"this_property": ["r²SCAN single point with electric field gradients (6 atoms, 3,888 k-points): 12 s on 16 vCPUs (AMD EPYC).", "r²SCAN single point with electric field gradients (6 atoms, 2,304 k-points): 24 s on 4 vCPUs (AMD EPYC).", "Together these used 4.8 vCPU-minutes."]}}